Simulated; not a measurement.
{"formula": "AgC4O2Br2", "space_group": "P2_1/c", "property": "effective masses", "method": {"name": "r²SCAN+rVV10 without spin–orbit coupling or phonons, as the bare bands' conductivity masses, averaged over each edge's carriers at 300 K", "program": "The DFT code and BoltzTraP2 26.3.1", "known_error": "In our tests against HSE06 with spin–orbit coupling, r²SCAN's mean masses were 8% off for the electrons of 12 semiconductors and 13% off for the holes of nine, which were mostly too light."}, "notes": ["The layers lie in the ab plane.", "A carrier's mass is the harmonic mean over directions.", "The distance to the next band is the least at one k-point, among the states within 0.1 eV of the edge.", "Values are capped at 50 mₑ. A heavier mass is only rough, and the interpolation's noise can make it far too light.", "Coordinates of k are in the reciprocal axes of the conventional cell.", "The remaining notes are on the crystal's structure and ground state.", "r²SCAN+rVV10 puts Cu's and Ag's filled d levels too high, so such a compound's gap is typically 0.8 to 1.5 eV too narrow, and can close."], "values": {"electron_mass_mₑ": 1.4, "electron_masses_by_direction_mₑ": {"at 16° from the normal to the bc plane": 0.74, "at 16° from c": 2.2, "along b": 2.8}, "electron_mass_within_layers_mₑ": 1.6, "electron_density_of_states_mass_mₑ": 1.5, "effective_density_of_conduction_states_at_300_K_per_cm3": 4.6e+19, "conduction_bottom_at": "Γ", "distance_to_the_next_conduction_band_eV": 0.18, "hole_mass_mₑ": 1.5, "hole_masses_by_direction_mₑ": {"along a": 0.95, "along b": 1.1, "normal to the ab plane": "over 50"}, "hole_mass_within_layers_mₑ": 1.0, "hole_density_of_states_mass_mₑ": 4.1, "effective_density_of_valence_states_at_300_K_per_cm3": 2.1e+20, "valence_top_at": "zone-boundary point k = (0, 0.5, 0)", "distance_to_the_next_valence_band_eV": 0.0}, "structure": {"cell": {"a": 9.758, "b": 5.659, "c": 12.52, "beta": 122.03}, "sites": [["Ag", "4e", 0.0778, 0.216, 0.5061], ["C", "4e", 0.2442, 0.7344, -0.0001], ["C", "4e", 0.3408, 0.0314, 0.905], ["C", "4e", 0.378, 0.6322, 0.4998], ["C", "4e", 0.4606, 0.1656, 0.9055], ["O", "4e", 0.1545, 0.6451, 0.5239], ["O", "4e", 0.234, 0.5186, 0.9763], ["Br", "4e", 0.1234, 0.0562, 0.7711], ["Br", "4e", 0.4049, 0.1066, 0.2792]], "relaxed_in": "r²SCAN+rVV10", "starting_structure": "a calculated one from the Materials Cloud three-dimensional crystals database, as copied in the data set Massive Atomic Diversity"}, "ground_state": {"method": "r²SCAN+rVV10", "program": "dft", "energy_above_hull_meV_per_atom": 336, "magnetic_order": "none"}, "notes_on_the_results": {"notes": ["Holes, whose edge lies at the zone-boundary point k = (0, 0.5, 0): 0.95 mₑ along a, 1.12 along b and 220 normal to the ab plane, with a harmonic mean of 1.54. Within the layers the mass runs from 0.95 mₑ along a to 1.12 along b, with a harmonic mean of 1.03. Their density-of-states mass, with all bands and valleys, is 4.09 mₑ. Two bands meet at the edge, to within 5 meV."]}, "run_times": {"this_property": ["r²SCAN+rVV10 single point with band energies, 6 runs (36 atoms, 16 k-points): from 13 s (bands at 33 k-points) to 1.9 min (bands at 320 k-points) on 16 vCPUs, summing to 5.5 min.", "BoltzTraP2, band interpolation and Boltzmann transport (36 atoms, 8 bands, 523 irreducible k-points): 20 s on 4 vCPUs (AMD EPYC).", "Together these used 89 vCPU-minutes."]}}